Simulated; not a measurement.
{"formula": "HfTiN", "space_group": "Cmmm", "property": "electric field gradients and quadrupole couplings", "method": {"name": "r²SCAN", "program": "dft", "known_error": "In our tests on 74 crystals, 83 quadrupole couplings of various elements lay typically 10% from the measured ones, and within 25% four times in five, though small ones can be far off."}, "notes": ["The gradients are for atoms at rest. Vzz is the tensor's principal value of largest size. A coupling is the size of eQVzz/h, for the isotope's tabulated quadrupole moment Q (Stone, IAEA, INDC(NDS)-0833, 2021). A site's number counts its element's sites in the structure's order.", "Spin–orbit coupling is left out, which can move the gradients at and beside Hf. In our tests it moved some heavy elements' by next to nothing, and Bi's in Bi₂Se₃ by over half."], "caution": "Some of these results are doubtful; see the notes after them.", "values": {"sites": {"Hf": {"Vzz_1e21_V_per_m2": 19.0, "asymmetry": 0.69, "isotope": "177Hf", "quadrupole_coupling_size_MHz": 1552, "highest_NQR_line_MHz": 316}, "Ti": {"Vzz_1e21_V_per_m2": 5.05, "asymmetry": 0.56, "isotope": "49Ti", "quadrupole_coupling_size_MHz": 30.2, "highest_NQR_line_MHz": 6.25}, "N1": {"Vzz_1e21_V_per_m2": -0.67, "asymmetry": 0.84, "Vzz_axis": "along b (towards a neighbouring Hf)", "isotope": "14N", "quadrupole_coupling_size_MHz": 0.333, "highest_NQR_line_MHz": 0.319}, "N2": {"Vzz_1e21_V_per_m2": -0.22, "asymmetry": 0.79, "Vzz_axis": "along c", "isotope": "14N", "quadrupole_coupling_size_MHz": 0.11, "highest_NQR_line_MHz": 0.104}}}, "structure": {"cell": {"a": 7.005, "b": 7.522, "c": 3.144}, "sites": [["Hf", "4i", 0, 0.2916, 0], ["Ti", "4h", 0.1986, 0, 0.5], ["N", "2a", 0, 0, 0], ["N", "2c", 0.5, 0, 0.5]], "relaxed_in": "r²SCAN", "starting_structure": "a calculated one from the Open Quantum Materials Database"}, "ground_state": {"method": "r²SCAN", "program": "dft", "energy_above_hull_meV_per_atom": 19, "magnetic_order": "none"}, "notes_on_the_results": {"notes": ["At N2, a coarser mesh of k-points changes the gradient by 5%.", "By Löwdin's projections, N1's p orbital along the axis of Vzz holds 1.42 electrons, and the two across it 1.40 each on average; N2's p orbital along the axis of Vzz holds 1.42 electrons, and the two across it 1.40 each on average. These counts move charge from anions to cations, so they compare only between sites with like neighbours, and to about 0.03 electron. In our tests an imbalance of under 0.2 electron followed the gradient poorly.", "At Hf and Ti, a coarser mesh of k-points may change the gradient by up to a quarter, or by 0.04 × 10²¹ V/m² where it is small.", "Where the asymmetry is near 1, Vzz's sign and axis say little."]}, "run_times": {"this_property": ["r²SCAN single point with electric field gradients (6 atoms, 4,864 k-points): 16 s on 16 vCPUs (AMD EPYC).", "r²SCAN single point with electric field gradients (6 atoms, 2,268 k-points): 36 s on 4 vCPUs (AMD EPYC).", "r²SCAN single point (6 atoms, 1,024 k-points): 22 s on 4 vCPUs (AMD EPYC).", "Together these used 8.1 vCPU-minutes."]}}